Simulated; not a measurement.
{"formula": "Th2CuC2", "space_group": "I4/mmm", "property": "optical response and colour of a metal", "method": {"name": "r²SCAN", "program": "dft", "known_error": "In our tests on 21 metals, its reflectance near 633 nm missed the measured one by 4 percentage points in the median, but by 19 to 28 in copper, TiN and AuAl₂, and in an earlier test by 38 in VN."}, "notes": ["The spectrum is that of independent particles, without local fields or spin–orbit coupling. The free electrons' damping isn't calculated, but taken as 0.1 eV. The transitions between bands are smeared by 0.1 eV, and their lifetimes, which would smooth peaks and dips, are left out.", "A reflectance is a flat surface's at normal incidence, and the colour is that of its mirror reflection in daylight. They and ε are means over polarisations. The film is free-standing and has that mean ε, and the sunlight is AM1.5G. The sphere is far smaller than the wavelength, and a value for a range is a mean over photon energy. The dip is the lowest clear local minimum from 390 to 750 nm, and its place is only rough.", "r²SCAN puts the filled d bands of Cu too high, so any transitions from them begin too low, in a true metal by some tenths of an eV.", "The lowest plasmon is taken as the first energy at which ε₁ rises through zero with an ε₂ under 2, or under 5 if that zero is sharp. The strongest peak of energy loss can lie far higher. Over 8 eV ε₁ often grazes zero, so the plasmon can be many eV wide, and another zero could have counted. Its energy hasn't been tested against measurement."], "values": {"unscreened_plasma_energy_of_free_electrons_eV": 3.72, "least_unscreened_plasma_energy_over_polarisations_eV": 3.58, "polarisation_of_plasmon_and_onset": "none, as they are those of the mean ε", "lowest_plasmon_eV": 14.39, "interband_onset_eV": null, "reflectance_percent": {"450 nm": 39, "550 nm": 40, "633 nm": 41, "650 nm": 41}, "permittivity_at_633_nm": {"ε1": 6.2, "ε2": 12}, "dip_in_reflectance": {"wavelength_nm": 390, "reflectance_percent": 35}, "interband_ε2": {"0.5 eV": 11, "0.75 eV": 7.8, "1 eV": 7.1, "1.25 eV": 10, "1.5 eV": 15, "2 eV": 11, "3 eV": 8.2, "5 eV": 8.5}, "colour_CIELAB": {"L*": 69, "a*": 3, "b*": 1, "C*": 3}, "sunlight_absorbed_by_an_opaque_piece_percent": 57, "daylight_through_a_10_nm_film_percent": 34, "width_of_hyperbolic_range_eV": 0.0, "absorption_of_a_small_sphere_in_water_um2_per_um3": {"400 to 700 nm": 14, "700 to 1350 nm": 6.3}, "mean_interband_ε2_from_800_to_2500_nm": 9.8}, "structure": {"cell": {"a": 3.808, "c": 12.382}, "sites": [["Th", "4e", 0, 0, 0.351], ["Cu", "2a", 0, 0, 0], ["C", "4e", 0, 0, 0.1575]], "relaxed_in": "r²SCAN", "starting_structure": "a calculated one from the Alexandria database"}, "ground_state": {"method": "r²SCAN", "program": "dft", "energy_above_hull_meV_per_atom": 0, "magnetic_order": "none"}, "notes_on_the_results": {"notes": ["The free electrons' plasma energy is 3.72 eV (3.8 across c and 3.6 along c). The mean ε₁ first rises through zero at 0.91 eV, but with an ε₂ of 8.8 that is too damped to count as a plasmon. The lowest zero that is sharp, or has little loss, is the plasmon at 14.39 eV. By axis, the lowest plasmons are: none under 8 eV (a zero at 0.94 eV is too damped) across c and 6.43 eV (a zero at 0.85 eV is too damped) along c.", "Up to 8 eV, the mean ε₂ of the transitions between bands has local peaks of 16 at 1.6 eV, 16 at 2.6 eV and 13 at 3.6 eV. It is already over 1 at 0.3 eV, the lowest energy that is looked at, so no onset is given. A clear window, in which it stays under 1 just above the plasmon, is looked for only where the plasmon lies under 5 eV.", "At 633 nm, depending on the polarisation, it reflects 43% across c and 39% along c, a contrast of 4 points.", "Between 0.5 and 5 eV, a small sphere of it in water absorbs with its most prominent peak at 0.88 eV, where its cross-section for each volume is 13 μm² per μm³ and ε is −2.8 + 5.5i for the polarisation that absorbs most. By 5 eV that cross-section has risen further, to 48. The sphere's plasmon needs ε₁ near −3.5 and a small ε₂.", "From 3.78 eV to 6.42 eV, ε₁ is negative for one polarisation and positive for another, and that is the widest of several such stretches. But to count as hyperbolic it has to be larger in size than ε₂ in both, and no such range is 0.05 eV wide. Within that stretch it comes nearest at 4.44 eV, where ε is 3.7 + 8.1i across c and −4.4 + 8.0i along c."]}, "run_times": {"this_property": ["r²SCAN single point with independent-particle optics (5 atoms, 800 k-points, 400-point k-mesh for the optics, 78 bands, k·p interpolation between the k-points): 48 s on 4 vCPUs (Intel Xeon)."]}}